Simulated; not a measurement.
{"what": "The passage of one Re atom through monolayer InSe with no defect.", "series": ["Metals through monolayer InSe with no defect (the metal changes)", "Re through openings in monolayer InSe (the opening changes)", "Re through sheets with no defect (the sheet changes)"], "method": "Plane-wave PAW DFT in our DFT code, with a smooth cutoff about 450 eV, Gaussian smearing of 0.01 eV, a dipole correction and a search for lower electronic states at each minimum and top. Structures, and every value that names no other method, are from r²SCAN+rVV10 on Γ alone, at its own lattice constant. The values of HSE06+rVV10, rev-vdW-DF2, RPBE are single points at those structures, and not their own minima or saddles. HSE06's rVV10 has our DFT code's own fitted damping. RPBE has no dispersion. Each value under energies includes the change that r²SCAN+rVV10 gave on a Γ-centred 3×3 k-mesh. The periodic cell is neutral, with one guest, and the sheet free-standing, with no substrate, metal film or field. Energies are static, with no zero-point or thermal terms, and with collinear spin and no spin–orbit coupling.", "search": "The learned potential PET-MAD-S 1.6 proposed the structures: it dropped the atom on up to ten spots of each face (or of one, where they're alike) and put it at 16 random places in the sheet, all within 2.9 Å of the cell's middle, and relaxed 5 ways through, of which 2 had their minima relaxed in DFT. The minima and tops given here were then relaxed in r²SCAN+rVV10, with every atom free and the cell fixed, the tops by a climbing elastic band. The atom was also dropped on any of the usual sites that those lacked in r²SCAN+rVV10 itself. The path is the lowest over all those hops, which may be joined through copies by symmetry. Hops that looked far lower than the highest weren't climbed. No path was tried on which the atom stays behind in place of one of the sheet's, so a lower route may exist.", "lab_check": "The barriers are unchecked, as we found no measured one for a metal's passage through a known opening. Against related measurements, mostly on supported sheets or bulk crystals, r²SCAN+rVV10 missed two of our marks. Taking a top under the free atom's energy plus 0.3 eV as passable, it gave 4 of 5 reported outcomes (3 of them inferred with DFT's help), but not the only one that was blocked, Au at bilayer silica. For K on graphene it gave a binding 46% (0.46 eV) stronger, and a height just over 7% lower, than those on graphite, against marks of 25% and 7%. It met our marks on 6 bond lengths in graphene's holes (1.2% off on average; 4 are EXAFS fits of N-doped carbon powders) and on adatoms' sites and magnetism (5 of 6 right, but not Co's site).", "known_errors": "The search can miss a lower path or minimum. A second one, with other random starts and twice the effort, moved 5 of 58 random cases' barriers by over 0.1 eV: one down by 0.4 eV (53%), and four up by 8 to 14%. Another learned potential led DFT to a barrier over 0.1 eV lower in 2 of 27 (by 4 to 5%), and to such a deeper minimum in 1 of 28 (by 7% of its binding). Cells about twice as large moved 10 barriers by 0.05 eV on average (1.5% of their mean, but 45% of the smallest), and their binding energies by up to 7%, though the cases that depend most on the k-mesh weren't among them. In 4 cases VASP, on the same structures, differed by up to 0.02 eV in the barrier (at most 8%) and up to 0.13 eV in the binding energy (29% of that one).", "definitions": "A minimum counts if the guest has pulled none of the sheet's atoms from its place, or else only where no other was found. A landing is the lowest such one that an atom dropped from that side relaxed into, which can lie within the sheet, or at which the proposed paths stopped at over 3.2 Å from the middle on that side, if the way from there has the same top. A barrier is the path's top over that landing, so it leaves out the energy to get away again afterwards. The binding energy is the free atom's and the empty sheet's, less that of the deepest minimum that counts, which needn't lie on the path. A height is over the sheet's middle plane, as that lies about the atom. The solid metal is hcp Re. An atom is out of its place if it has lost over half of its bonds or, except at a landing, if the guest has taken its site. Such exchanges weren't searched for, and can lie much deeper.", "doubts": ["Some of these results are doubtful; see the notes after them."], "empty_sheet": {"cell": "In32Se32", "unstrained_lattice_constant_A": 4.007, "faces_are_alike": true, "widest_straight_channel_radius_to_the_nuclei_A": 2.31, "cell_moment_muB": {"r²SCAN+rVV10": 0.0, "HSE06+rVV10": 0.0, "rev-vdW-DF2": 0.0, "RPBE": 0.0}, "highest_filled_and_lowest_empty_level_from_the_upper_vacuum_eV": {"r²SCAN+rVV10": [-6.32, -4.19], "HSE06+rVV10": [-6.59, -4.11]}}, "free_atom_moment_muB": {"r²SCAN+rVV10": 5.0, "HSE06+rVV10": 5.0, "rev-vdW-DF2": 5.0, "RPBE": 5.0}, "outcome": "A trap lies on the path, out of which the atom has to climb about 3.1 eV in r²SCAN+rVV10, more than the barrier from above.", "energies": {"barrier_from_above_eV": {"r²SCAN+rVV10": 0.17, "HSE06+rVV10": 0.13, "rev-vdW-DF2": 0.17, "RPBE": 0.13}, "binding_energy_eV": {"r²SCAN+rVV10": 3.73, "HSE06+rVV10": 3.59, "rev-vdW-DF2": 3.79, "RPBE": 2.84}, "top_over_the_free_atom_eV": {"r²SCAN+rVV10": -0.48, "HSE06+rVV10": -0.37, "rev-vdW-DF2": -0.51, "RPBE": 0.01}, "top_over_the_deepest_minimum_eV": {"r²SCAN+rVV10": 3.25, "HSE06+rVV10": 3.22, "rev-vdW-DF2": 3.28, "RPBE": 2.85}, "deepest_minimum_over_the_solid_metal_eV": {"r²SCAN+rVV10": 4.23}, "top_over_the_solid_metal_eV": {"r²SCAN+rVV10": 7.48}}, "agreement": {"barrier_from_above": "The 4 functionals span 0.04 eV (24% of r²SCAN+rVV10's value), and agree on the sign.", "binding_energy": "The 4 functionals span 0.95 eV (25% of r²SCAN+rVV10's value), and agree on the sign.", "top_over_the_free_atom": "The 4 functionals span 0.52 eV (108% of r²SCAN+rVV10's value), and differ in sign."}, "landing_from_above": {"height_A": 4.31, "nearest_neighbours_A": {"Se": [2.77, 2.77, 2.77]}, "guest_hirshfeld_moment_muB": 4.92, "guest_bader_charge_e": 0.49, "largest_move_of_a_sheet_atom_A": 0.07, "cell_moment_muB": {"r²SCAN+rVV10": 5.0, "HSE06+rVV10": 5.0, "rev-vdW-DF2": 5.0, "RPBE": 5.0}, "about_the_moments": "On the finer k-mesh r²SCAN+rVV10 gives the cell 5.22 μB, so these moments, and the splitting of any levels, come partly from the coarser one.", "highest_filled_and_lowest_empty_level_from_the_upper_vacuum_eV": {"r²SCAN+rVV10": [-4.22, -3.97], "HSE06+rVV10": [-4.28, -3.9]}}, "deepest_minimum": {"height_A": 0.0, "nearest_neighbours_A": {"In": [2.72, 2.72, 2.72, 2.72, 2.73, 2.73]}, "guest_hirshfeld_moment_muB": 0.73, "guest_bader_charge_e": -0.43, "largest_move_of_a_sheet_atom_A": 0.28, "cell_moment_muB": {"r²SCAN+rVV10": 1.0, "HSE06+rVV10": 1.0, "rev-vdW-DF2": 1.0, "RPBE": 1.0}, "highest_filled_and_lowest_empty_level_from_the_upper_vacuum_eV": {"r²SCAN+rVV10": [-5.41, -4.52], "HSE06+rVV10": [-5.7, -4.26]}}, "top_of_the_path": {"height_A": 4.56, "nearest_neighbours_A": {"Se": [2.75, 2.75]}, "guest_hirshfeld_moment_muB": 4.98, "guest_bader_charge_e": 0.39, "largest_move_of_a_sheet_atom_A": 0.13, "cell_moment_muB": {"r²SCAN+rVV10": 5.0, "HSE06+rVV10": 5.0, "rev-vdW-DF2": 5.0, "RPBE": 5.0}, "about_the_moments": "On the finer k-mesh r²SCAN+rVV10 gives the cell 5.22 μB, so these moments, and the splitting of any levels, come partly from the coarser one.", "highest_filled_and_lowest_empty_level_from_the_upper_vacuum_eV": {"r²SCAN+rVV10": [-4.29, -4.02], "HSE06+rVV10": [-4.34, -3.95]}, "energy_of_bending_the_sheet_alone_eV": 0.11}, "path": {"about": "From above to below, in r²SCAN+rVV10, without the finer mesh. Energies count from the landing from above, and the images' include the smearing's entropy.", "steps": [{"minimum_eV": 0.0, "height_A": 4.31, "nearest_neighbours_A": {"Se": [2.77, 2.77, 2.77]}}, {"hop": "climbed", "top_eV": 0.24, "images_height_A": [4.31, 4.56, 4.28, 4.29, 4.56, 4.3, 3.23, 2.83, 2.83], "images_eV": [0.0, 0.23, 0.11, 0.11, 0.24, 0.0, -0.93, -2.03, -2.03], "images_cell_moment_muB": [5.0, 5.0, 5.0, 5.0, 5.0, 5.0, 3.0, 1.0, 1.0], "its_dips_relaxed": [{"minimum_eV": -1.59, "height_A": 3.51, "nearest_neighbours_A": {"Se": [2.42, 2.43, 2.44], "In": [2.45]}}]}, {"minimum_eV": -2.03, "height_A": 2.83, "nearest_neighbours_A": {"Se": [2.32, 2.54, 2.54], "In": [2.65, 2.65, 2.91]}}, {"hop": "climbed", "top_eV": -1.81, "images_height_A": [2.83, 2.84, 2.67, 2.78, 2.81], "images_eV": [-2.03, -1.96, -1.81, -1.95, -2.04], "images_cell_moment_muB": [1.0, 1.0, 1.0, 1.0, 1.0]}, {"minimum_eV": -2.04, "height_A": 2.81, "nearest_neighbours_A": {"Se": [2.23, 2.69, 2.69], "In": [2.67, 2.67, 2.91]}}, {"hop": "climbed", "top_eV": -1.26, "images_height_A": [2.81, 2.74, 2.51, 1.91, 0.96, 0.5, -0.01, 0.0], "images_eV": [-2.04, -1.96, -1.26, -1.41, -1.59, -1.93, -2.5, -2.85], "images_cell_moment_muB": [1.0, 1.0, 1.0, 1.0, 1.0, 1.0, 1.0, 1.0]}, {"minimum_eV": -2.85, "height_A": 0.0, "nearest_neighbours_A": {"In": [2.72, 2.72, 2.72, 2.72, 2.73, 2.73]}}, {"hop": "a copy of another by symmetry", "top_eV": -1.26, "images_height_A": [-0.0, 0.01, -0.5, -0.96, -1.91, -2.51, -2.74, -2.81], "images_eV": [-2.85, -2.5, -1.93, -1.59, -1.41, -1.26, -1.96, -2.04], "images_cell_moment_muB": [1.0, 1.0, 1.0, 1.0, 1.0, 1.0, 1.0, 1.0]}, {"minimum_eV": -2.04, "height_A": -2.81, "nearest_neighbours_A": {"Se": [2.23, 2.69, 2.69], "In": [2.67, 2.67, 2.91]}}, {"hop": "a copy of another by symmetry", "top_eV": -1.81, "images_height_A": [-2.81, -2.78, -2.67, -2.84, -2.83], "images_eV": [-2.04, -1.95, -1.81, -1.96, -2.03], "images_cell_moment_muB": [1.0, 1.0, 1.0, 1.0, 1.0]}, {"minimum_eV": -2.03, "height_A": -2.83, "nearest_neighbours_A": {"Se": [2.32, 2.54, 2.54], "In": [2.65, 2.65, 2.91]}}, {"hop": "a copy of another by symmetry", "top_eV": 0.24, "images_height_A": [-2.83, -2.83, -3.23, -4.3, -4.56, -4.29, -4.28, -4.56, -4.31], "images_eV": [-2.03, -2.03, -0.93, 0.0, 0.24, 0.11, 0.11, 0.23, 0.0], "images_cell_moment_muB": [1.0, 1.0, 3.0, 5.0, 5.0, 5.0, 5.0, 5.0, 5.0], "its_dips_relaxed": [{"minimum_eV": -1.59, "height_A": -3.51, "nearest_neighbours_A": {"Se": [2.42, 2.43, 2.44], "In": [2.45]}}]}, {"minimum_eV": 0.0, "height_A": -4.31, "nearest_neighbours_A": {"Se": [2.77, 2.77, 2.77]}}]}, "structures": {"about": "Cartesian positions in Å, from r²SCAN+rVV10, of the guest and of 24 of the sheet's atoms about its way.", "cell": [[16.03, 0.0, 0.0], [-8.015, 13.882, 0.0], [0.0, 0.0, 19.0]], "empty": ["In 0.00 2.31 1.39", "In 0.00 2.31 -1.39", "Se 2.00 1.16 2.67", "Se 2.00 1.16 -2.67", "Se 0.00 4.63 2.67", "Se 0.00 4.63 -2.67", "In 2.00 -1.16 1.39", "In 2.00 -1.16 -1.39", "Se 4.01 -2.31 2.67", "Se 4.01 -2.31 -2.67", "In 4.01 2.31 1.39", "In 4.01 2.31 -1.39", "Se -4.01 -2.31 2.67", "Se -4.01 -2.31 -2.67", "In -4.01 2.31 1.39", "In -4.01 2.31 -1.39", "Se -2.00 1.16 2.67", "Se -2.00 1.16 -2.67", "In 0.00 -4.63 1.39", "In 0.00 -4.63 -1.39", "In -2.00 -1.16 1.39", "In -2.00 -1.16 -1.39", "Se 0.00 -2.31 2.67", "Se 0.00 -2.31 -2.67"], "landing_from_above": ["Re -4.00 0.00 4.29", "In 0.05 2.34 1.39", "In 0.01 2.32 -1.42", "Se 2.01 1.15 2.69", "Se 2.02 1.15 -2.67", "Se 0.00 4.63 2.69", "Se 0.00 4.65 -2.67", "In 2.01 -1.15 1.40", "In 2.01 -1.16 -1.39", "Se 4.01 -2.31 2.69", "Se 4.01 -2.32 -2.66", "In 4.01 2.31 1.40", "In 4.01 2.31 -1.39", "Se -4.01 -2.26 2.70", "Se -4.01 -2.32 -2.69", "In -4.01 2.36 1.35", "In -4.01 2.32 -1.45", "Se -2.04 1.13 2.69", "Se -2.00 1.16 -2.69", "In 0.00 -4.64 1.40", "In 0.00 -4.63 -1.39", "In -1.96 -1.18 1.35", "In -2.00 -1.16 -1.45", "Se 0.00 -2.31 2.68", "Se 0.01 -2.32 -2.67"], "deepest_minimum": ["Re -2.00 1.28 0.00", "In 0.02 2.26 1.53", "In 0.02 2.26 -1.52", "Se 2.06 1.14 2.72", "Se 2.06 1.14 -2.72", "Se 0.04 4.63 2.66", "Se 0.04 4.63 -2.66", "In 2.00 -1.15 1.39", "In 2.00 -1.15 -1.39", "Se 4.00 -2.33 2.66", "Se 4.00 -2.33 -2.66", "In 4.01 2.32 1.39", "In 4.01 2.32 -1.39", "Se -4.00 -2.31 2.65", "Se -3.99 -2.31 -2.65", "In -4.03 2.26 1.52", "In -4.03 2.26 -1.53", "Se -2.00 1.21 2.94", "Se -2.00 1.21 -2.94", "In -0.01 -4.62 1.39", "In -0.01 -4.63 -1.39", "In -2.01 -1.02 1.48", "In -2.00 -1.02 -1.48", "Se -0.01 -2.31 2.65", "Se -0.01 -2.31 -2.65"], "top_of_the_path": ["Re -1.11 -0.64 4.51", "In 0.05 2.35 1.37", "In 0.02 2.32 -1.42", "Se 1.99 1.15 2.70", "Se 2.02 1.16 -2.69", "Se 0.00 4.63 2.68", "Se 0.00 4.64 -2.67", "In 2.06 -1.13 1.37", "In 2.02 -1.15 -1.42", "Se 4.01 -2.31 2.68", "Se 4.02 -2.32 -2.67", "In 4.01 2.31 1.42", "In 4.00 2.31 -1.38", "Se -3.97 -2.29 2.71", "Se -4.03 -2.33 -2.70", "In -4.07 2.36 1.37", "In -4.02 2.32 -1.43", "Se -1.99 1.14 2.61", "Se -2.00 1.18 -2.69", "In 0.00 -4.71 1.37", "In 0.00 -4.65 -1.43", "In -2.06 -1.19 1.28", "In -2.01 -1.16 -1.50", "Se -0.01 -2.30 2.62", "Se 0.02 -2.32 -2.69"]}, "notes_on_the_results": {"doubts": ["The finer k-mesh moved r²SCAN+rVV10's barrier from 0.24 to 0.17 eV, so it probably depends on the cell's size too. On that mesh the guest leaves a band partly filled, which at this coverage costs an energy that a lone atom wouldn't pay."]}, "run_times": ["relaxation with r²SCAN+rVV10 in our DFT code (4 atoms): 9 s on 8 vCPUs (AMD EPYC).", "starting structures, relaxed by the learned potential PET-MAD-S 1.6 (64 atoms): 29 s on 4 vCPUs (AMD EPYC).", "r²SCAN+rVV10 relaxations in our DFT code, with searches for lower electronic states, 17 runs (64 to 65 atoms): 48 to 1,150 s each on 16 vCPUs (AMD EPYC, Intel Xeon).", "a search for resting places and paths, by the learned potential PET-MAD-S 1.6 (65 atoms): 550 s on 8 vCPUs (AMD EPYC).", "r²SCAN+rVV10 climbing elastic band in our DFT code, with a search for lower electronic states at its top, 10 runs (65 atoms): 848 to 4,267 s each on 16 vCPUs (AMD EPYC 9755, Intel Xeon).", "single points in our DFT code, with searches for lower electronic states, by r²SCAN+rVV10, rev-vdW-DF2, RPBE, 5 runs (1 to 65 atoms): 41 to 1,153 s each on 16 vCPUs (AMD EPYC, Intel Xeon).", "HSE06+rVV10 single point in our DFT code, started from r²SCAN+rVV10's, with searches for lower electronic states, 3 runs (65 atoms): 31 to 39 s each on one H100.", "single points in our DFT code, with searches for lower electronic states, by r²SCAN+rVV10 (64 atoms): 50 s on 16 vCPUs (AMD EPYC).", "HSE06+rVV10 single point in our DFT code, started from r²SCAN+rVV10's, with searches for lower electronic states, 2 runs (1 to 64 atoms): 19 to 27 s each on one H200.", "r²SCAN+rVV10 relaxation of the solid metal in our DFT code (2 atoms): 11 s on 8 vCPUs (AMD EPYC)."]}